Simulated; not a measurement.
{"formula": "C6H12O2", "space_group": "P-1", "property": "effective masses", "method": {"name": "r²SCAN+rVV10 without spin–orbit coupling or phonons, as the bare bands' conductivity masses, averaged over each edge's carriers at 300 K", "program": "The DFT code and BoltzTraP2 26.3.1"}, "notes": ["A carrier's mass is the harmonic mean over directions.", "The distance to the next band is the least at one k-point, among the states within 0.1 eV of the edge.", "A density-of-states mass gives the effective density of states at 300 K, and can lie under the conductivity mass where a band isn't parabolic.", "Values are capped at 50 mₑ. A heavier mass is only rough, and the interpolation's noise can make it far too light.", "Coordinates of k are in the reciprocal axes of the conventional cell.", "The remaining notes are on the crystal's structure and ground state.", "In a crystal of molecules, the gap in r²SCAN+rVV10 was typically 35 to 45% narrower than by G₀W₀ in our tests."], "values": {"electron_mass_mₑ": 6.7, "electron_masses_by_direction_mₑ": {"at 10° from [110]": 3.1, "at 16° from [1−10]": 9.3, "at 2° from the normal to the ab plane": "over 50"}, "electron_density_of_states_mass_mₑ": 9.2, "effective_density_of_conduction_states_at_300_K_per_cm3": 7e+20, "conduction_bottom_at": "near k = (0.14, −0.2, 0)", "distance_to_the_next_conduction_band_eV": 0.08, "hole_mass_mₑ": 32, "hole_masses_by_direction_mₑ": {"at 16° from b": 17, "at 8° from a": 37, "at 6° from the normal to the ab plane": "over 50"}, "hole_density_of_states_mass_mₑ": 18, "effective_density_of_valence_states_at_300_K_per_cm3": 1.9e+21, "valence_top_at": "near k = (0.28, 0.32, −0.03)", "distance_to_the_next_valence_band_eV": 0.0}, "structure": {"cell": {"a": 4.697, "b": 7.407, "c": 9.674, "alpha": 100.47, "beta": 95.2, "gamma": 98.62}, "sites": [["C", "2i", 0.0385, 0.3184, 0.1473], ["C", "2i", 0.0726, 0.5388, 0.7459], ["C", "2i", 0.1604, 0.5754, 0.3672], ["C", "2i", 0.2009, 0.7831, 0.9696], ["C", "2i", 0.2587, 0.064, 0.6949], ["C", "2i", 0.4275, 0.1916, 0.617], ["H", "2i", 0.0715, 0.6615, 0.451], ["H", "2i", 0.1267, 0.8893, 0.0451], ["H", "2i", 0.0375, 0.0189, 0.6427], ["H", "2i", 0.1287, 0.2196, 0.2031], ["H", "2i", 0.1777, 0.4454, 0.8015], ["H", "2i", 0.2404, 0.61, 0.6933], ["H", "2i", 0.2183, 0.3886, 0.1014], ["H", "2i", 0.2626, 0.1288, 0.8057], ["H", "2i", 0.2816, 0.686, 0.0297], ["H", "2i", 0.2912, 0.487, 0.4146], ["H", "2i", 0.3842, 0.8516, 0.9255], ["H", "2i", 0.3632, 0.9411, 0.6905], ["O", "2i", 0.3467, 0.6984, 0.2997], ["O", "2i", 0.3732, 0.1954, 0.4923]], "relaxed_in": "r²SCAN+rVV10", "starting_structure": "a measured one from the Crystallography Open Database"}, "ground_state": {"method": "r²SCAN+rVV10", "program": "dft", "energy_above_hull_meV_per_atom": 97, "magnetic_order": "none"}, "notes_on_the_results": {"notes": ["Electrons, whose edge lies at a point near k = (0.14, −0.2, 0): 3.12 mₑ at 10° from [110], 9.33 at 16° from [1−10] and 56 at 2° from the normal to the ab plane, with a harmonic mean of 6.74. Their density-of-states mass, with all bands and valleys, is 9.24 mₑ. At the edge's own wavevector, the next band lies 0.28 eV higher. Among the states within 0.1 eV of the edge, that vertical distance falls to about 0.08 eV.", "Holes, whose edge lies at a point near k = (0.28, 0.32, −0.03): 17.2 mₑ at 16° from b, 37.2 at 8° from a and 110 at 6° from the normal to the ab plane, with a harmonic mean of 31.8. Their density-of-states mass, with all bands and valleys, is 18.1 mₑ. At the edge's own wavevector, the next band lies 0.15 eV lower. Among the states within 0.1 eV of the edge, that vertical distance falls to zero.", "The remaining notes are on the crystal's structure and ground state.", "Its volume ends 8% smaller than in the measured structure from which it began. The calculation leaves out thermal and zero-point expansion.", "Another structure of this formula, a measured one (COD 4502413) in space group P2_1/c, made of separate C₆H₁₂O₂ molecules whose atoms are bonded differently, lies 6 meV per atom below the crystal."], "on_the_method": {"known_error": "We have no test on crystals of molecules or on bands as narrow as its electrons' and holes', whose masses depend strongly on the functional, and whose real carriers often hop as small polarons."}}, "run_times": {"this_property": ["r²SCAN+rVV10 single point with band energies, 5 runs (40 atoms, 30 k-points): from 4 s (bands at 2 k-points) to 17 s (bands at 320 k-points) on 16 vCPUs (AMD EPYC), summing to 56 s.", "BoltzTraP2, band interpolation and Boltzmann transport (40 atoms, 5 bands, 345 irreducible k-points): 4 s on 4 vCPUs (AMD EPYC).", "Together these used 15 vCPU-minutes."]}}